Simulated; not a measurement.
{"formula": "Ba3Ir2O9", "space_group": "R-3c", "property": "band gap", "method": {"name": "HSE06, without phonons or spin–orbit coupling", "program": "dft", "known_error": "In our one test on a magnet of a 4d or 5d metal HSE06's gap was about 2 eV wider than the measured one, and in 44 magnetic insulators of 3d metals it missed by 0.7 eV on average."}, "notes": ["Spin–orbit coupling, which is left out, may change this gap.", "Coordinates of k are in the reciprocal axes of the conventional cell.", "The remaining notes are on the crystal's structure and ground state.", "The magnetic orders were compared without spin–orbit coupling, which is strong on Ir, and can change which is lowest.", "r²SCAN can choose the wrong magnetic order, or give one to a crystal that really has none."], "values": {"band_gap_eV": 2.35, "gap_type": "direct", "valence_top_at": "zone-boundary point k = (0, 0.5, 1)", "conduction_bottom_at": "zone-boundary point k = (0, 0.5, 1)", "least_direct_gap_eV": 2.35, "band_gap_with_spin_orbit_eV": null}, "structure": {"cell": {"a": 10.042, "c": 14.025}, "sites": [["Ba", "18e", 0.3361, 0, 0.25], ["Ir", "12c", 0, 0, 0.1498], ["O", "18e", 0.852, 0, 0.25], ["O", "36f", 0.0013, 0.1635, 0.4127]], "relaxed_in": "r²SCAN", "starting_structure": "a calculated one from the Alexandria database"}, "ground_state": {"method": "r²SCAN", "program": "dft", "energy_above_hull_meV_per_atom": 0, "band_gap_eV": 1.14, "band_gap_with_spin_orbit_eV": 0.93, "magnetic_order": "antiferromagnetic"}, "notes_on_the_results": {"notes": ["HSE06 with spin–orbit coupling isn't set up here for magnets. The change that the coupling makes in r²SCAN would leave a gap of 2.13 eV, but what it does to this partly filled shell there needn't hold in HSE06."]}, "run_times": {"this_property": ["HSE06 single point with band energies (28 atoms, 3×3×3 k-mesh, bands at 1 k-point, spin-polarised): 2.1 min on 16 vCPUs (AMD EPYC)."]}}